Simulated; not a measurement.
{"film": "amorphous In–Ga oxide (In:Ga = 2:1)", "defect": "an oxygen vacancy", "method": "Plane-wave PAW DFT in VASP 6.6.1, with the potentials In_d, Ga_d_GW, Zn, O and H, at 450 eV, in a periodic amorphous cell of about 72 metal atoms, made self-consistent at the one k-point (¼, ¼, ¼). Each run begins with a rough one in PBEsol, which in a charged cell gives a BRMIX warning, as it starts from neutral atoms. Every run is a single point at a structure that r²SCAN relaxed in our DFT code, in a cell that a learned potential had quenched. A defect's structure is a minimum from a search about one site. It needn't be the lowest there, nor its charge the stable one. The cell has one defect for about 100 O, and a uniform background cancels any charge. Its O are matched to the perfect film's by the least movement, which also names any vacant site, and a distance from the defect is from the nearest of that site and its H. r²SCAN and LAK are meta-GGAs, and HSE06 is a screened hybrid. A shift is a core electron's binding energy, as XPS sees it, less its element's mean in the perfect cell. An initial-state shift has no hole, and is that of the depth of r²SCAN's 1s level, for the metals too. A shift with the hole comes from the cost in total energy of taking an electron from one atom's O 1s, In 3d, Ga 2p or Zn 2p shell and out of the cell, while the valence electrons relax, without spin, and the atoms and the other core electrons are held. That cost less the 1s level's depth is set against its mean over eight O, or two atoms of that metal, drawn at random from the perfect cell, and the difference is added to the initial-state shift. A defect's cell is aligned with the perfect one on the levels of the half of the atoms that lie furthest from the defect. The atoms described are any hydroxyl's O, the nearest metal to any H on metal and, where electrons are trapped, the nearby metal or pair of metals whose spheres gain most s electrons in r²SCAN. Beside an H, those must also match the metals that hold the electrons in our DFT code. If that leaves no O or no metal, the most changed one is added, which is that within 4 Å whose 1s level the defect moves most, up or down. In, Ga and Zn count as bonded to O within 2.65, 2.35 and 2.5 Å, and to H within 2.45, 2.2 and 2.25, and H to O within 1.3.", "film's_making": "The film is modelled by 8 cubic, periodic and stoichiometric cells of 180 atoms, with no surface and no hydrogen of their own. A learned potential cooled each from a melt, at 10 K/ps from 1,900 to 700 K, at no pressure. r²SCAN relaxed the cells to zero pressure, though a cube keeps a shear stress of about 1 GPa, and aged them: it put a vacancy (neutral, and +2) or a proton at each O, or a hydride beside each metal atom, relaxed, undid that and relaxed again, and kept any form that was over 0.04 eV lower with no O–O or metal–metal bond. A wider search can still find lower ones. A sputtered or ALD film isn't made so, and its structure may differ.", "known_errors": "An initial-state shift can have the wrong sign beside a defect: in our first 450 or so defects, r²SCAN's hole added 0.4 to 1.0 eV at a hydroxyl, and took 0.3 to 1.0 eV from a metal with trapped electrons, 0.2 ± 0.1 from a hydride's metal and 0.1 ± 0.2 from an O beside a vacancy. Beside a charged defect that was alone, with no free carriers, the shifts would be roughly 0.2 eV higher for each positive charge and lower for each negative one, which can be 100% of them, and that isn't added. The few drawn atoms leave the zero of the shifts with a hole unsure by about 0.04 eV, or 8% of a shift of 0.5 eV. In five defects' cells, a cutoff of 600 eV or four k-points moved r²SCAN's shifts by at most 0.01 eV, or 2% of their mean size. Between gases, such shifts were within about 5% of those of PySCF with all electrons, though each metal had only two or three gases. No larger cell was tried, and no second code has repeated a film.", "lab_check": "Against hydroxyls' measured O 1s shifts in eight crystalline hydroxides and oxyhydroxides, r²SCAN's were 14% (0.16 eV) off on average, mostly too small, which passes our bar of 25%. LAK's and HSE06's were 12% off. In amorphous InGaZnO₄, ZnGa₂O₄ and ZnAl₂O₄, seven separations of O 1s from a metal's line, less the same in that metal's own oxide, were 92% (0.23 eV) off in r²SCAN, which misses that bar, though the sources themselves scatter by 0.1 to 0.3 eV. The shifts of metal–metal bonds in GaSe and InSe had the right sign and were 33% too small, but are too few for a test. No shift at a vacancy or a hydride was checked.", "series": "XPS shifts: oxygen vacancies in amorphous In–Ga oxide (In:Ga = 2:1)", "cell": {"name": "cell 7, site 164", "atoms_with_no_defect": "In48 Ga24 O108", "side_Å": 13.21, "film's_density_g/cm³": 6.44}, "charge": "+2", "metals_about_the_vacant_site_in_the_perfect_film": "InGa2", "atoms_within_4_Å_of_the_defect_or_described_below,_by_their_numbers_in_this_cell,_xyz_in_Å": "the vacant site: 0.00 0.00 0.00; O 117: 1.88 0.30 -1.69; Ga 58: 1.14 -2.25 0.59; In 28: -0.95 1.24 2.20; O 128: -2.58 0.42 1.00; O 92: 0.71 -2.42 -1.26; O 101: 2.55 -1.07 0.67; In 1: -1.42 -1.86 -1.71; Ga 62: 1.31 2.01 -1.71; O 83: 0.18 -2.03 2.14; O 153: 1.02 1.79 2.30; O 75: -0.40 2.21 -2.23; O 114: -1.00 2.93 0.82; O 148: -0.56 -0.67 -3.19; O 132: -1.88 -2.82 0.23; Ga 64: 3.35 -0.32 -0.80; In 26: 1.50 -1.28 -3.18; O 98: 2.04 3.11 -0.40; In 29: -3.37 -1.51 1.06; O 85: -3.35 -0.88 -1.73", "about_this_form": ["The film doesn't go back once this defect is undone, so its changes include a lasting rearrangement."], "atoms": [{"line": "O 1s of atom 117", "is": "the most changed O within 4 Å", "neighbours_(and_how_many_O_each_metal_has)": "Ga at 1.80 Å (4 O), Ga at 1.82 Å (4 O), In at 2.20 Å (6 O)", "from_the_defect_Å": 2.54, "in_the_perfect_film": "Ga at 1.87 Å (4 O), Ga at 1.95 Å (4 O), Ga at 1.97 Å (5 O), In at 2.44 Å (6 O)", "moved_from_there_Å": 0.36, "initial-state_shift_in_r²SCAN_eV": 0.23, "of_which_the_change_from_the_perfect_film_eV": -0.5, "shift_with_the_hole_eV": {"r²SCAN": 0.62, "LAK": 0.64, "HSE06": 0.64}}, {"line": "Ga 2p of atom 62", "is": "the most changed metal within 4 Å", "neighbours": "O at 1.80, 1.80, 1.86 and 1.88 Å; nearest metal In at 2.91 Å", "from_the_defect_Å": 2.94, "in_the_perfect_film": "O at 1.86, 1.86, 1.92, 1.97 and 2.35 Å; nearest metal In at 3.15 Å", "moved_from_there_Å": 1.13, "initial-state_shift_in_r²SCAN_eV": -0.23, "of_which_the_change_from_the_perfect_film_eV": -0.41, "shift_with_the_hole_eV": {"r²SCAN": -0.19, "LAK": -0.23, "HSE06": -0.19}}], "other_atoms_within_4_Å": {"columns": "the atom (and its neighbours), its distance from the defect in Å, its initial-state shift in r²SCAN, and the change in that from the perfect film, in eV", "rows": ["Ga 58 (4 O, was 5 O) 2.59 0.06 0.07", "In 28 (5 O, was 7 O) 2.70 -0.15 -0.19", "O 128 (In2Ga, was In3Ga) 2.80 0.14 -0.46", "O 92 (In3Ga) 2.82 0.58 -0.01", "O 101 (InGa2) 2.85 0.55 0.00", "In 1 (5 O) 2.90 0.28 -0.16", "O 83 (In2Ga, was In3Ga) 2.95 0.04 0.09", "O 153 (In3) 3.09 -0.48 0.10", "O 75 (In2Ga) 3.16 -0.23 -0.24", "O 114 (In4, was In4Ga) 3.20 -0.62 -0.19", "O 148 (In3) 3.31 0.05 -0.15", "O 132 (In4) 3.40 0.01 -0.37", "Ga 64 (4 O) 3.46 0.24 -0.14", "In 26 (6 O) 3.74 0.53 -0.06", "O 98 (In3Ga) 3.74 0.46 0.07", "In 29 (5 O) 3.85 -0.20 -0.37", "O 85 (In3) 3.87 0.10 -0.08"]}, "initial-state_shifts_in_r²SCAN_of_the_cell's_107_O": {"mean_change_from_the_perfect_film_of_the_12_within_4_Å_eV": -0.15, "greatest_eV": {"here": 0.93, "at_the_same_sites_in_the_perfect_film": 0.89}, "number_over_+0.8_eV": {"here": 2, "at_the_same_sites_in_the_perfect_film": 3}}, "rough_addition_to_the_shifts_beside_the_defect_if_it_were_alone,_with_no_background_or_free_carriers,_as_a_point_charge_in_the_film's_calculated_static_permittivity_eV": 0.34, "mean_seconds_for_one_hole_on_16_vCPUs,_with_the_last_two_starting_from_r²SCAN's_orbitals": {"the start in PBEsol": 236, "r²SCAN": 408, "LAK": 648, "HSE06": 2308}, "run_times": ["r²SCAN ground state, with core levels and field gradients, in VASP, 2 runs (179 to 180 atoms): 629 to 745 s each on 16 vCPUs (AMD EPYC).", "single points with a core hole in r²SCAN, then LAK, then HSE06, in VASP, 2 runs (179 atoms): 2,873 to 4,329 s each on 16 vCPUs (Intel Xeon).", "LAK ground state, with core levels and field gradients, in VASP (179 atoms): 1,087 s on 16 vCPUs (AMD EPYC).", "HSE06 ground state, with core levels and field gradients, in VASP (179 atoms): 3,909 s on 16 vCPUs (AMD EPYC)."]}